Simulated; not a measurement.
{"formula": "Ba2Zn2Ga2Cr7Sn2O22", "space_group": "P-3m1", "property": "Mössbauer parameters", "of": {"nucleus": "119Sn"}, "method": {"name": "r²SCAN", "program": "dft", "known_error": "In our tests its isomer shifts missed 27 measured ones by 0.12 mm/s on average, and its splittings were typically a quarter off, and too large for tin(II)."}, "notes": ["The parameters are for atoms at rest. Velocities are for the γ ray of 23.87 keV. They are calculated without the U, on the structure and in the magnetic order that r²SCAN+U gave. The splitting has the sign of eQVzz, for the excited level's tabulated quadrupole moment Q of −132 mb (Stone, IAEA, INDC(NDS)-0833, 2021).", "The hyperfine field rests on the calculated magnetic order, leaves out its orbital and dipolar parts, and isn't given as a value. At Sb in Pd₂MnSb it was 15% too large (Phys. Rev. C 13, OSTI 7362589).", "The isomer shift is against CaSnO₃ or SnO₂, from the density at the nucleus by a straight line that is fitted to the measured shifts of 27 sites. How well it ranks similar crystals hasn't been tested.", "Spin–orbit coupling is left out, which can move the gradients at and beside Sn. In our tests it moved some heavy elements' by next to nothing, and Bi's in Bi₂Se₃ by over half.", "The gradients are those of the magnetic state, whose order, uneven filling of the orbitals or slight distortion can give a site a gradient or an asymmetry that the structure's symmetry forbids.", "The remaining notes are on the crystal's structure and ground state.", "r²SCAN+U can choose the wrong magnetic order, or give one to a crystal that really has none."], "caution": "The crystal's structure or ground state is in some doubt; see the notes after the results.", "structure": {"cell": {"a": 5.881, "c": 14.231}, "sites": [["Ba", "2d", "1/3", "2/3", 0.4247], ["Zn", "2d", "1/3", "2/3", 0.9551], ["Ga", "2c", 0, 0, 0.3728], ["Cr", "1a", 0, 0, 0], ["Cr", "6i", 0.1685, 0.8315, 0.1688], ["Sn", "2d", "1/3", "2/3", 0.6826], ["O", "2c", 0, 0, 0.2396], ["O", "2d", "1/3", "2/3", 0.0952], ["O", "6i", 0.1509, 0.8491, 0.9121], ["O", "6i", 0.1733, 0.8267, 0.5931], ["O", "6i", 0.493, 0.507, 0.2409]], "relaxed_in": "r²SCAN+U (U = 1 eV on Cr)", "starting_structure": "a calculated one from the Materials Project"}, "values": {"sites": {"Sn": {"isomer_shift_mm_per_s": 0.12, "quadrupole_splitting_mm_per_s": -0.14, "Vzz_1e21_V_per_m2": 1.69, "asymmetry": 0, "Vzz_axis": "along c", "contact_hyperfine_field_T": null}}}, "ground_state": {"method": "r²SCAN+U", "program": "dft", "energy_above_hull_meV_per_atom": 0, "magnetic_order": "ferrimagnetic", "kind_of_order_is_decided_in_this_method": false}, "notes_on_the_results": {"notes": ["At Sn the calculation gives a contact hyperfine field of +19.4 T, counted as positive along the crystal's net spin moment.", "By Löwdin's projections, Sn's valence shell holds 0.81 s and 1.48 p electrons, of which the p orbital along the axis of Vzz holds 0.50 electrons, and the two across it 0.49 each on average. These counts move charge from anions to cations, so they compare only between sites with like neighbours, and to about 0.03 electron. In our tests an imbalance of under 0.2 electron followed the gradient poorly. In a few test crystals an s electron was worth about +3.6 mm/s of shift, and a p electron −0.4.", "The remaining notes are on the crystal's structure and ground state.", "The magnetic order is undecided, since the lowest states are too close to rank with confidence.", "The electrons with a U may settle in several states, and this is the lowest that a search found in this cell.", "The ground state's Fermi level lies less than 0.1 eV below a gap of about 2.3 eV, with 1 hole between them for every 37 atoms. A functional without exact exchange, or a high symmetry, can spread out a carrier that the real crystal traps.", "The crystal comes out as a metal with its U, which suits insulators: a U favours moments, and an order of charges or orbitals that would open a gap can be missed."]}, "run_times": {"this_property": ["r²SCAN single point, 3 runs (37 atoms, spin-polarised): from 24 s (36 k-points) to 95 s (243 k-points) on 16 vCPUs (AMD EPYC), summing to 3.2 min.", "r²SCAN single point with electric field gradients, 2 runs (37 atoms, spin-polarised): 56 s (144 k-points) and 81 s (243 k-points) on 16 vCPUs (AMD EPYC).", "Together these used 88 vCPU-minutes."]}}